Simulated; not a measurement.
{"formula": "SrSbSe2F", "space_group": "P4/nmm", "property": "surface energy and work function", "of": {"face": "(1 1 1)", "termination": "half a plane of F, with SbSe at 0.34 Å beneath it as cut"}, "method": {"name": "r²SCAN+rVV10 on a slab", "program": "dft", "known_error": "In our r²SCAN tests, work functions were 0.2 eV too low on average and up to 0.7 (37 faces of 16 crystals), and five elements' mean surface energies within 21% of measurement; compounds' are untested."}, "notes": ["The surface stress is rough: in our test on one face of a metal, it went from 0.8 to 1.9 N/m with the mesh and the thickness.", "Layers, chains or molecules can stay where the learned potential left them, with forces under the limit, so the outer atoms' moves are unsure.", "The cut leaves half of one plane on each side, and a face that ends in a whole plane can have very different values.", "The cut breaks 4.7 Sb–Se (2.90 Å), 4.7 Sr–F (2.48 Å) and 4.7 Sr–Se (3.17 Å) bonds per nm², besides 2.4 Sb–Se (3.49 Å) contacts, for the two new faces together.", "The slab is bare and stoichiometric. A learned potential (PET-OMat) chose its cut and starting positions, from which r²SCAN+rVV10 relaxed it, with its middle held. A reconstruction may have been missed, and no other thickness was tried.", "The values leave out spin–orbit coupling.", "The remaining notes are on the crystal's structure and ground state.", "The ground state's two gaps alone don't show whether spin–orbit coupling has inverted the bands."], "caution": "Some of these results are doubtful; see the notes after them.", "values": {"surface_energy_J_per_m2": 0.46, "work_function_eV": null, "tensile_surface_stress_averaged_over_directions_N_per_m": -0.5, "outer_atoms_move_out_from_slab_middle_A": {"F": -0.21}}, "structure": {"origin_choice": 2, "cell": {"a": 4.082, "c": 14.319}, "sites": [["Sr", "2c", 0.25, 0.25, 0.099], ["Sb", "2c", 0.25, 0.25, 0.6331], ["Se", "2c", 0.25, 0.25, 0.3894], ["Se", "2c", 0.25, 0.25, 0.8094], ["F", "2a", 0.75, 0.25, 0]], "relaxed_in": "r²SCAN+rVV10", "starting_structure": "a calculated one from the Materials Project", "slab": {"atoms": 40, "thickness_A": 11.3, "surface_cell": {"a": 5.77, "b": 14.89, "gamma": 78.8}}}, "ground_state": {"method": "r²SCAN+rVV10", "program": "dft", "energy_above_hull_meV_per_atom": 0, "magnetic_order": "none"}, "notes_on_the_results": {"notes": ["The crystal has next to no gap, but the slab has one of 1.16 eV, and its Fermi level is taken at the middle of that. So its levels are unreliable, and aren't given as values.", "Another cut of this face gives 0.48 J/m².", "The remaining notes are on the crystal's structure and ground state.", "The ground state's bands, in r²SCAN+rVV10, touch or overlap only slightly, and that functional can close a real gap."]}, "run_times": {"this_property": ["The learned potential PET-OMat, first guess at the structure, which DFT may not use (10 atoms): 7 s on 4 vCPUs (AMD EPYC).", "The learned potential PET-OMat, screening and relaxations of candidate slabs, 4 runs (at most 128 atoms): from 35 s (1 face) to 3.4 min (13 faces) on 16 vCPUs (Intel Xeon), summing to 6.1 min.", "r²SCAN+rVV10 relaxation in a fixed cell, 4 runs (cell with vacuum): from 44 s (30 atoms, 27 k-points, 7 steps) to 1.8 min (30 atoms, 27 k-points, 8 steps) on 16 vCPUs (AMD EPYC), summing to 5.0 min.", "r²SCAN+rVV10 single point, 7 runs: from 22 s (10 atoms, 896 k-points) to 3.0 min (30 atoms, 56 k-points, cell with vacuum) on 16 vCPUs, summing to 10 min.", "r²SCAN+rVV10 single point with band energies, 4 runs (cell with vacuum): from 68 s to 2.5 min (both of those: 30 atoms, 56 k-points, bands at 21 k-points) on 16 vCPUs (AMD EPYC), summing to 7.4 min.", "Together these used 7.6 vCPU-hours.", "These runs were for 4 cuts of its faces together."]}}